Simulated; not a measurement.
{"formula": "Sr2Ti2As2OF2", "space_group": "I4/mmm", "property": "effective masses", "method": {"name": "r²SCAN without spin–orbit coupling or phonons, as the bare bands' conductivity masses, averaged over each edge's carriers at 300 K", "program": "The DFT code and BoltzTraP2 26.3.1", "known_error": "We have no test on magnets, whose masses depend strongly on the functional."}, "notes": ["A carrier's mass is the harmonic mean over directions.", "The distance to the next band is the least at one k-point, among the states within 0.1 eV of the edge.", "The moments are held in their order, which a real crystal may have lost at 300 K. Another order, even of nearly the same energy, can halve or double a heavy mass.", "Values are capped at 50 mₑ. A heavier mass is only rough, and the interpolation's noise can make it far too light.", "The magnetic cell is 4 times as large as the crystal's primitive cell. That folds the bands, so the next band can be the same one, brought from another wavevector.", "The remaining notes are on the crystal's structure and ground state.", "r²SCAN can choose the wrong magnetic order, or give one to a crystal that really has none."], "caution": "Some of these results are doubtful; see the notes after them.", "values": {"electron_mass_mₑ": 0.93, "electron_masses_by_direction_mₑ": {"in the ab plane": 0.62, "along c": "over 50"}, "electron_density_of_states_mass_mₑ": 1.3, "effective_density_of_conduction_states_at_300_K_per_cm3": 3.8e+19, "distance_to_the_next_conduction_band_of_its_spin_eV": 0.24, "hole_mass_mₑ": 2.5, "hole_masses_by_direction_mₑ": {"in the ab plane": 1.7, "along c": 16}, "hole_density_of_states_mass_mₑ": 6.4, "effective_density_of_valence_states_at_300_K_per_cm3": 4e+20, "distance_to_the_next_valence_band_of_its_spin_eV": 0.0}, "structure": {"cell": {"a": 4.048, "c": 19.505}, "sites": [["Sr", "4e", 0, 0, 0.1774], ["Ti", "4c", 0, 0.5, 0], ["As", "4e", 0, 0, 0.4081], ["O", "2a", 0, 0, 0], ["F", "4d", 0, 0.5, 0.25]], "relaxed_in": "r²SCAN", "starting_structure": "a calculated one from the Materials Project"}, "ground_state": {"method": "r²SCAN", "program": "dft", "energy_above_hull_meV_per_atom": 0, "magnetic_order": "antiferromagnetic"}, "notes_on_the_results": {"notes": ["Electrons: 0.62 mₑ in the ab plane and 81 along c, with a harmonic mean of 0.93. Their density-of-states mass, with all bands and valleys, is 1.32 mₑ. At the edge's own wavevector, the next band of its spin lies 0.28 eV higher. Among the states within 0.1 eV of the edge, that vertical distance falls to about 0.24 eV.", "The gap of these bands, 0.25 eV, is well under HSE06's, 0.52, but HSE06 can overstate the gaps of such compounds, so either may be the nearer.", "The real crystal may be a metal, without these band edges.", "The remaining notes are on the crystal's structure and ground state.", "In its magnetic order, a distortion shifts atoms by up to 0.03 Å, which is averaged out in the structure that is given.", "Without a U, the gap in r²SCAN of a compound with moments on an open d shell can be several times too narrow."]}, "run_times": {"this_property": ["r²SCAN single point with band energies, 7 runs (36 atoms, 98 k-points, spin-polarised): from 44 s (bands at 1 k-point) to 9.4 min (bands at 320 k-points) on 16 vCPUs, summing to 34 min.", "BoltzTraP2, band interpolation and Boltzmann transport (36 atoms, 14 bands, 766 irreducible k-points): 14 s on 4 vCPUs (AMD EPYC).", "Together these used 9.0 vCPU-hours."]}}